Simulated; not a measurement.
{"formula": "LuCrF6", "space_group": "Fm-3m", "property": "refractive index and optical absorption", "method": {"name": "r²SCAN+U by independent particles, moved to HSE06's gap, without excitons, local fields, phonons or spin–orbit coupling", "program": "dft", "known_error": "We have no test on magnets, and in our tests on 54 other crystals with direct gaps over 1.2 eV, it missed the refractive index measured below the gap by 3% on average."}, "notes": ["In a magnet one shift for all transitions is crude, and those within an ion's own shell, which colour many such crystals, are missing.", "Spin–orbit coupling, which is left out, may change the gap and this spectrum.", "r²SCAN puts lutetium's filled 4f level too high, so it may form the valence top here or mix into it, where a real crystal's doesn't.", "The onsets share the error of HSE06's gap. In our tests on 44 magnetic insulators of 3d metals, HSE06 missed the measured gap, mostly an edge of absorption, by 0.7 eV on average, and was usually too wide.", "The remaining notes are on the crystal's structure and ground state.", "In our tests on five chlorides and bromides, the gap in r²SCAN with a U was up to 1.5 eV too narrow. We have tested no fluoride, whose gap may be several eV too narrow.", "r²SCAN+U can choose the wrong magnetic order, or give one to a crystal that really has none."], "values": {"refractive_index_at_long_wavelengths": 1.44, "electronic_permittivity": 2.09, "refractive_index_at_589_nm": 1.45, "abbe_number": 71, "onset_of_direct_absorption_at_1_per_μm_eV": 6.96, "onset_above_band_gap_eV": 0.91, "onset_of_direct_absorption_at_10_per_μm_eV": 7.02, "direct_absorption_at_589_nm_per_μm": 0, "efficiency_of_an_ideal_solar_cell_0.5_μm_thick_by_direct_absorption_percent": 0.0}, "structure": {"cell": {"a": 8.066}, "sites": [["Lu", "4a", 0, 0, 0], ["Cr", "4b", 0.5, 0.5, 0.5], ["F", "24e", 0.2635, 0, 0]], "relaxed_in": "r²SCAN+U (U = 1 eV on Cr)", "starting_structure": "a calculated one, made by putting other elements into a structure from the Materials Project or the Crystallography Open Database and relaxing it with the learned potential PET-OMat"}, "ground_state": {"method": "r²SCAN+U", "program": "dft", "energy_above_hull_meV_per_atom": 35, "magnetic_order": "antiferromagnetic"}, "notes_on_the_results": {"notes": ["Every transition is moved up by 1.81 eV, which makes the least direct gap 6.06 eV, as in HSE06. That is also its band gap.", "The transition across r²SCAN+U's least direct gap is forbidden or nearly so: its Kane energy 2|p|²/m is under 0.01 eV. No transition at that point up to 3.0 eV higher has a mean Kane energy of 1 eV.", "Direct absorption that is under 1 per μm, but can still matter in a thick piece, begins at the least direct gap of 6.06 eV.", "The polarisations' onsets lie close together: their spread, from where one reaches 1 per μm to where all do, is 0.01 eV.", "Up to 13 eV, the mean ε₂, smoothed by 0.1 eV, has 7 peaks, of which the lowest in energy and the most prominent are 1.5 at 7.6 eV, 1.4 at 9.1 eV, 3.5 at 10.3 eV and 3.8 at 11.7 eV."]}, "run_times": {"this_property": ["HSE06 single point with band energies (16 atoms, 25 k-points, bands at 4 k-points, spin-polarised): 46 s on 16 vCPUs (Intel Xeon).", "r²SCAN+U single point with independent-particle optics (16 atoms, 256 k-points, 155 bands, k·p interpolation between the k-points, spin-polarised): 86 s on 16 vCPUs (Intel Xeon).", "r²SCAN+U single point with independent-particle optics (16 atoms, 256 k-points, 1 k-point for the optics, 50 empty bands, spin-polarised): 50 s on 16 vCPUs (Intel Xeon).", "Together these used 49 vCPU-minutes."]}}